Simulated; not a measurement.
{"formula": "Fe2Pd3Pt", "space_group": "Cmcm", "property": "magnetocrystalline anisotropy and orbital moments", "method": {"name": "r²SCAN with spin–orbit coupling, in the projected form, by second variation, summed by tetrahedra, without the spins' canting", "program": "dft", "known_error": "On 20 ferromagnetic metals in our tests, given their measured structures and orders, it had the measured easy direction for 16 and the anisotropy constant within a factor of two for 10, but another order can reverse its sign. r²SCAN has no unique form for spins that can tilt. On 60 random magnets with small cells, in the DFT code but with smearing, older PAW data and coarser k-meshes, the spin–orbit part in its multicollinear form, which we trust less, differed from the projected form's by a median of 21%, and had the other sign for 6."}, "notes": ["The anisotropy field is 2K/M, the magnetic hardness is √(K/μ₀M²), and the bound on the energy product is for a coercivity as large as that field.", "With so heavy an element, second variation can be a third off a self-consistent result.", "The anisotropy is for 0 K, and includes the dipolar energy. We haven't tested the orbital moments against measurements.", "An element's sites are numbered as they come in the structure.", "The remaining notes are on the crystal's structure and ground state.", "r²SCAN puts the magnetic metals Cr, Fe and Co too low in energy beside many of their compounds, so one that has been made can seem unstable, most of all where that element is among its competing phases.", "r²SCAN can give a metal moments that are too large, or that the real one lacks, and can choose the wrong order."], "structure": {"cell": {"a": 2.794, "b": 13.726, "c": 8.926}, "sites": [["Fe", "4a", 0, 0, 0], ["Fe", "4c", 0, 0.2062, 0.25], ["Pd", "4c", 0, 0.8657, 0.25], ["Pd", "8f", 0, 0.3362, 0.5088], ["Pt", "4c", 0, 0.5411, 0.25]], "relaxed_in": "r²SCAN", "starting_structure": "a calculated one from the Alexandria database"}, "values": {"anisotropy_constant_MJ_per_m3": 0.72, "anisotropy_energy_meV_per_magnetic_atom": 0.19, "easy_axis": "c", "hard_axis": "a", "direction_is_clear_of_the_k_point_error": true, "anisotropy_field_T": 1.7, "magnetic_hardness_parameter": 0.89, "bound_on_the_energy_product_kJ_per_m3": 225, "spin_magnetisation_T": 1.06, "orbital_moments_μB": {"spins along c": {"Fe1": 0.064, "Fe2": 0.07, "Pd1": 0.023, "Pd2": 0.029, "Pt": 0.093}, "spins along b": {"Fe1": 0.082, "Fe2": 0.062, "Pd1": 0.022, "Pd2": 0.027, "Pt": 0.1}}}, "ground_state": {"method": "r²SCAN", "program": "dft", "energy_above_hull_meV_per_atom": 16, "magnetic_order": "ferromagnetic"}, "notes_on_the_results": {"notes": ["Spin–orbit coupling is added to the collinear state by second variation. In r²SCAN the spin moments within atomic spheres are Fe1 3.42, Fe2 3.42, Pd1 0.26, Pd2 0.31, Pt 0.39 μB. The magnetic atoms are taken to be those of Fe1 and Fe2.", "The easiest direction is c. Spins along b cost 0.192 meV per magnetic atom more, and along a, the hardest, 1.071. The barrier between the first two is K = 0.72 MJ/m³, to within about 0.05 from the k-points and how they are summed.", "In meV per magnetic atom, the energy along b less that along c is made of +0.190 from spin–orbit coupling in second variation with smearing, +0.004 from removing the smearing and −0.002 from the dipolar fields between the atoms (without a sample's shape). Half the change in each element's spin–orbit energy is Fe −0.100, Pd −0.037, Pt +0.338. That splits what two elements cause together equally between them, and would add up to the first part if second order were exact.", "Orbital moments are means over a site's atoms, projected on orthogonalised (Löwdin) atomic orbitals, in second variation, and positive where parallel to the atom's spin.", "The dipolar part is summed over the spin density of the run without spin–orbit coupling. It leaves out each atom's field on itself, taking an atom to be all the points that lie nearest to it.", "In its projected form, r²SCAN sees the spin density only along the direction that is being tested, so a tilt of the spins away from that direction has no exchange field. Symmetry lets the spins cant when they lie along some of these directions. The projected form leaves out the energy of that canting, which can exceed the whole anisotropy, and reverse its sign.", "The finest k-mesh has 7,290 points. The directions' energies are summed on it by tetrahedra, which have no smearing but converge more slowly with the k-mesh. The density, the spin and orbital moments and the elements' shares have a Gaussian smearing of 0.1 eV. The PAW data and the cutoff, of 627 eV, are the defaults of the DFT code.", "The remaining notes are on the crystal's structure and ground state.", "The search of magnetic orders also led to another form, with space group Cmc2_1 and 14.27 Å³ per atom, which is 20 meV per atom lower, and which the energy above the hull doesn't count."]}, "run_times": {"this_property": ["r²SCAN single point (12 atoms, 270 k-points, spin-polarised): 27 s on 8 vCPUs (Intel Xeon).", "NumPy and SciPy, dipolar sum over the spin density: 4 s on 8 vCPUs (Intel Xeon).", "r²SCAN single point with force-theorem magnetic anisotropy, continued from the converged state, 2 runs (12 atoms, 270 k-points, spin-polarised): 5.4 min (2,160-point k-mesh for the non-self-consistent bands) and 15 min (7,290-point k-mesh for the non-self-consistent bands) on 8 vCPUs (Intel Xeon).", "Together these used 2.8 vCPU-hours."]}}